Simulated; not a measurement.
{"formula": "Sr3Zn2Al3", "space_group": "Cmcm", "property": "plasma frequency and Fermi velocity", "method": {"name": "r²SCAN", "program": "The DFT code and BoltzTraP2 26.3.1", "known_error": "In our tests on 28 metals, its plasma frequencies missed the measured ones by 13% in the median and were mostly too high, most of all in the magnets Fe and FeSn, at 1.7 and 2.6 times the measured."}, "notes": ["BoltzTraP2 interpolated the bands from 258 irreducible k-points. The sums over the Fermi surface are at 300 K, without spin–orbit coupling. The plasma frequency is Drude's, unscreened. All electrons are taken to have one mean free path λ, which isn't calculated. Correlations that make electrons heavier are left out."], "values": {"plasma_frequency_eV": 2.91, "rms_fermi_velocity_1e5_m_per_s": 3.84, "resistivity_times_mean_free_path_1e-16_ohm_m2": 26.8, "lowest_plasma_frequency_eV": 1.94, "highest_plasma_frequency_eV": 3.91, "resistivity_times_mean_free_path_along_best_axis_1e-16_ohm_m2": 15.9, "resistivity_times_mean_free_path_along_worst_axis_1e-16_ohm_m2": 47.5}, "structure": {"cell": {"a": 4.253, "b": 11.976, "c": 16.848}, "sites": [["Sr", "4c", 0, 0.1618, 0.25], ["Sr", "8f", 0, 0.4593, 0.1053], ["Zn", "8f", 0, 0.2472, 0.6145], ["Al", "4c", 0, 0.8699, 0.25], ["Al", "8f", 0, 0.1872, 0.0328]], "relaxed_in": "r²SCAN", "starting_structure": "a calculated one from the Alexandria database"}, "ground_state": {"method": "r²SCAN", "program": "dft", "energy_above_hull_meV_per_atom": 24, "magnetic_order": "none"}, "notes_on_the_results": {"notes": ["The plasma frequency is 3.91 eV along a, 2.51 along b and 1.94 along c, with a root mean square of 2.91. On their own k-mesh, these sums have 0.59 states per eV and atom at the Fermi level.", "The resistivity times λ is 15.9 × 10⁻¹⁶ Ω m² along a, 35.8 along b and 47.5 along c, with a harmonic mean of 26.8."]}, "run_times": {"this_property": ["r²SCAN single point with band energies, 5 runs (16 atoms, 120 k-points): from 12 s (bands at 50 k-points) to 31 s (bands at 320 k-points) on 16 vCPUs (AMD EPYC), summing to 1.8 min.", "BoltzTraP2, band interpolation and Boltzmann transport, 3 runs (16 atoms, 11 bands): from 3 s (50 irreducible k-points) to 4 s (258 irreducible k-points) on 4 vCPUs (Intel Xeon), summing to 10 s.", "Together these used 29 vCPU-minutes."]}}